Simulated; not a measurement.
{"formula": "(H3O)AsF6", "space_group": "P-1", "property": "spin–orbit splittings at the band edges", "method": {"name": "r²SCAN with spin–orbit coupling", "program": "dft", "known_error": "In our tests on 11 semiconductors with no atom heavier than tellurium, r²SCAN's split-off energies were typically 5% under the measured ones (in Carrier and Wei, arXiv:cond-mat/0403409), while its gaps are usually too narrow, and its spin splittings have had only one test against measurement (Sakano et al., arXiv:1205.3005)."}, "notes": ["The bands, and so the gap, were made self-consistent with spin–orbit coupling, with no atom moved.", "The crystal has an inversion, which with time reversal keeps every level twofold, so no band's spins are split.", "Coordinates of k are in the reciprocal axes of the conventional cell.", "The remaining notes are on the crystal's structure and ground state.", "In a crystal of molecules, the gap in r²SCAN+rVV10 was typically 35 to 45% narrower than by G₀W₀ in our tests."], "caution": "The crystal's structure or ground state is in some doubt; see the notes after the results.", "values": {"r²SCAN_gap_without_the_coupling_eV": 6.33, "r²SCAN_gap_with_the_coupling_eV": 6.33, "valence_top_at": "zone-boundary point k = (0, 0.5, 0.5)", "conduction_bottom_at": "Γ", "valence_spin_splitting_meV": 0, "valence_spin_splitting_coefficient_α_eV_Å": 0, "conduction_spin_splitting_meV": 0, "conduction_spin_splitting_coefficient_α_eV_Å": 0}, "structure": {"cell": {"a": 4.703, "b": 6.322, "c": 7.305, "alpha": 88.12, "beta": 86.61, "gamma": 78.57}, "sites": [["H", "2i", 0.0688, 0.1345, 0.1751], ["H", "2i", 0.1206, 0.3673, 0.2396], ["H", "2i", 0.0823, 0.7657, 0.6303], ["As", "2i", 0.4786, 0.7608, 0.2575], ["O", "2i", 0.0179, 0.7322, 0.7578], ["F", "2i", 0.2446, 0.8984, 0.0941], ["F", "2i", 0.1823, 0.8217, 0.4191], ["F", "2i", 0.3051, 0.3704, 0.5746], ["F", "2i", 0.2439, 0.2997, 0.9075], ["F", "2i", 0.365, 0.5221, 0.2103], ["F", "2i", 0.4253, 0.9967, 0.6988]], "relaxed_in": "r²SCAN+rVV10", "starting_structure": "a calculated one from the Materials Project"}, "ground_state": {"method": "r²SCAN+rVV10", "program": "dft", "energy_above_hull_meV_per_atom": 0, "magnetic_order": "none"}, "notes_on_the_results": {"notes": ["Without the coupling, neither edge is a threefold level that lies clear of the other bands, so no split-off energy is given.", "The remaining notes are on the crystal's structure and ground state.", "The crystal's relaxation moved far from the starting structure."]}, "run_times": {"this_property": ["r²SCAN single point (22 atoms, 48 k-points): 12 s on 4 vCPUs (AMD EPYC).", "r²SCAN single point (22 atoms, 192 k-points): 13 s on 16 vCPUs (AMD EPYC).", "r²SCAN single point with band energies, 2 runs (22 atoms, 48 k-points): 6 s (bands at 29 k-points) and 8 s (bands at 185 k-points) on 16 vCPUs (AMD EPYC).", "r²SCAN+SOC single point with band energies (22 atoms, 48 k-points, with a search for the band edges over many further k-points): 17 s on 16 vCPUs (AMD EPYC).", "Together these used 13 vCPU-minutes."]}}